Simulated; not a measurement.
{"formula": "Sc2SbTe", "space_group": "P4/mmm", "property": "relaxed structure and formation energy", "method": {"name": "r²SCAN+rVV10", "program": "dft"}, "notes": ["A learned potential took the relaxation's first steps, and DFT finished it. No distortion of lower symmetry was looked for, except any that an order of spins or orbitals brings, so the crystal may be unstable against one.", "The values with spin–orbit coupling rest on a further run, with no atom moved. All the others leave it out.", "The hull is built from a list of measured and predicted phases of these elements, in the same method. Most of those were relaxed by a learned potential and then loosely by DFT, which in a few left the potential's cell as it was.", "In our tests the cohesive energies of 22 transition metals missed by 0.4 eV per atom on average, and a compound carries its elements' errors in proportion.", "The states at the Fermi level are averaged over about 0.1 eV.", "A label such as Sc1 counts that element's sites, in the structure's order.", "The formation energy is relative to hcp Sc (ferromagnetic in r²SCAN+rVV10, unlike the real metal; the moments lower that metal by about 40 meV per Sc atom), rhombohedral Sb and trigonal Te."], "structure": {"cell": {"a": 4.141, "c": 5.853}, "sites": [["Sc", "1a", 0, 0, 0], ["Sc", "1d", 0.5, 0.5, 0.5], ["Sb", "1b", 0, 0, 0.5], ["Te", "1c", 0.5, 0.5, 0]], "relaxed_in": "r²SCAN+rVV10", "before_relaxation": {"source": "a calculated one from the Alexandria database", "space_group": "P4/mmm", "cell": {"a": 4.16, "c": 5.89}, "sites": [["Sc", "1a", 0, 0, 0], ["Sc", "1d", 0.5, 0.5, 0.5], ["Sb", "1b", 0, 0, 0.5], ["Te", "1c", 0.5, 0.5, 0]]}}, "values": {"formation_energy_eV_per_atom": -1.246, "energy_above_hull_meV_per_atom": 40, "cohesive_energy_eV_per_atom": 4.68, "band_gap_eV": 0.0, "states_at_fermi_level_per_eV_per_atom": 0.47, "unenhanced_sommerfeld_coefficient_mJ_per_K2_per_mol_of_atoms": 1.1, "density_g_per_cm3": 5.61, "volume_Å3_per_atom": 25.09, "magnetic_order": "none", "formation_energy_with_spin_orbit_eV_per_atom": -1.241, "band_gap_with_spin_orbit_eV": 0.0, "states_at_fermi_level_with_spin_orbit_per_eV_per_atom": 0.47, "dimensions_of_bonding": 3, "is_polar": false, "nearest_neighbours_Å": {"Sc–Sb": 2.93, "Sc–Te": 2.93}, "neighbours": {"Sc1": "2 Sb at 2.93 Å and 4 Te at 2.93 Å", "Sc2": "2 Te at 2.93 Å and 4 Sb at 2.93 Å", "Sb": "6 Sc at 2.93 Å [octahedron]", "Te": "6 Sc at 2.93 Å [TeSc₆ octahedron]"}, "lowest_mixture_of_other_formulas": [{"formula": "Sc3Sb2Te", "space_group": "P6_3/mmc", "share_of_atoms": 0.75, "formation_energy_eV_per_atom": -1.24, "structure_is_by_analogy": true}, {"formula": "ScTe", "space_group": "P6_3/mmc", "share_of_atoms": 0.25, "formation_energy_eV_per_atom": -1.363, "structure_is_from": "the Materials Project"}], "energy_above_that_mixture_meV_per_atom": 25}, "notes_on_the_results": {"notes": ["Through its 4 Te, Sc1 shares edges with 4 Sc, and corners with 12 Sc (Sc–Te–Sc 90 to 180°). Through its 2 Te, Sc2 shares corners with 10 Sc (Sc–Te–Sc 90 to 180°). That count leaves out Sb.", "The crystal lies 40 meV per atom above another structure of this formula, one built by analogy with a form of Sc₂CTe, in space group P6_3/mmc. That structure has a formation energy of −1.286 eV per atom and 25.3 Å³ per atom, and is listed with 8 atoms in its primitive cell. On its own mesh of k-points, that structure's gap is zero in r²SCAN+rVV10.", "No lower state came from starting with parallel or opposed spins."], "on_the_method": {"known_error": "On compounds with a large volume per atom in our tests, it missed measured formation enthalpies by 0.06 eV per atom and volumes by 1.7% on average. Its competing phases and elements may have used any of our builds. Put on one zero, their energies agreed within 0.13 meV per atom in nine of ten, but about one magnetic run in fifty ended in another state."}}, "run_times": {"relaxation_and_ground_state": ["The learned potential PET-MAD, first guess at the structure, which DFT may not use (4 atoms): 12 s on 4 vCPUs (AMD EPYC).", "r²SCAN+rVV10 single point, 11 runs: from 6 s (4 atoms, 288 k-points, light settings) to 17 s (8 atoms, 144 k-points, spin-polarised, light settings) on 4 vCPUs (AMD EPYC), summing to 1.9 min.", "r²SCAN+rVV10 relaxation (4 atoms, 392 k-points, 5 steps): 14 s on 4 vCPUs (AMD EPYC).", "r²SCAN+rVV10 relaxation (4 atoms, 2,048 k-points, 4 steps): 12 s on 16 vCPUs (AMD EPYC).", "r²SCAN+rVV10 single point with band energies (4 atoms, 490 k-points, bands at 207 k-points): 10 s on 4 vCPUs (AMD EPYC).", "r²SCAN+rVV10 single point with density of states (4 atoms, 1,372 k-points): 15 s on 4 vCPUs (AMD EPYC).", "r²SCAN+rVV10+SOC single point with density of states (4 atoms, 1,372 k-points): 17 s on 16 vCPUs (AMD EPYC).", "Together these used 19 vCPU-minutes."]}}